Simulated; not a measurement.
{"formula": "Rh2SnP", "space_group": "Pmmn", "property": "Bader charges", "method": {"name": "r²SCAN, with Bader's analysis of the density", "program": "our DFT code", "known_error": "In our tests on over 100 crystals, our DFT code's and VASP's mean charges of an element differed by 0.01 e in the median, and by about 0.3 e at most, in perchlorates, where our DFT code's match a calculation with all the electrons."}, "notes": ["A Bader charge is not an oxidation state: in a salt it's usually smaller, and in an alloy it also counts how the atoms share the space.", "Our own script averages the atoms' charges, and gives any maximum of the density on a bond between two like atoms of a non-metal or metalloid to those atoms.", "Electrons between the atoms, as in an electride, count as an atom's unless the density has a maximum there.", "The values leave out spin–orbit coupling."], "values": {"mean_charges_e": {"Rh": -0.32, "Sn": 0.62, "P": 0.01}, "mean_basin_volumes_Å3": {"Rh": 16.4, "Sn": 19.4, "P": 13.4}}, "structure": {"origin_choice": 2, "cell": {"a": 3.681, "b": 5.593, "c": 6.374}, "sites": [["Rh", "4e", 0.25, 0.0054, 0.19], ["Sn", "2a", 0.25, 0.25, 0.5741], ["P", "2b", 0.25, 0.75, 0.9025]], "relaxed_in": "r²SCAN", "starting_structure": "a calculated one from the Open Quantum Materials Database"}, "ground_state": {"method": "r²SCAN", "program": "our DFT code", "energy_above_hull_meV_per_atom": 29, "magnetic_order": "none"}, "notes_on_the_results": {"notes": ["The remaining notes are on the crystal's structure and ground state.", "The crystal lies 29 meV per atom above another structure of this formula, one from Alexandria in space group P2_1/c."]}, "run_times": {"this_property": ["Our DFT code, r²SCAN single point with Bader charges (8 atoms, 672 k-points): 41 s on 4 vCPUs (Intel Xeon)."]}}